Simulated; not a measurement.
{"subject": "Diffusion of Ni along the Σ3 (111)[1-10] symmetric tilt boundary of Rh (fcc)", "series": ["Solutes and the host's own atoms diffusing along the Σ3 (111)[1-10] symmetric tilt boundary of Rh (fcc), in which the moving element changes", "Diffusion of Ni along grain boundaries of Rh (fcc), in which the boundary changes", "Diffusion of Ni along the Σ3 (111)[1-10] symmetric tilt boundary of metals, in which the host changes"], "method": "Plane-wave PAW r²SCAN in our DFT code, at a cutoff of 480 eV, with no spin–orbit coupling, zero-point energy, tunnelling or entropy. The periodic cell has 144 sites and one defect, 9.3 Å from its images. Its size is fixed, as are the atoms at its second boundary, 13.2 Å away. The perfect crystal's cell has 108 sites, and meshes that are about as dense. A learned potential proposed the defect's forms and the hops between them, some of several atoms at once, within about 4.5 Å of the boundary. An optimiser of ours then relaxed on r²SCAN's forces the forms that might be lowest, and the forms and saddles of the lowest routes, aiming at 0.03 eV/Å, on 6 k-points and with a Gaussian smearing of 0.25 eV. It passed by those of the host's hops that the potential, corrected by the case's DFT results, put about 0.3 eV or more under their route's top. Hops in which atoms pass from site to site in a ring round the cell were left out. Each relaxed hop was traced from end to end, in steps that move no atom by more than about 1 Å, so a short one may have no points but its ends and its top. No frequencies were calculated. Each energy is a single point on 30 k-points, with a search for lower electronic states, extrapolated from a smearing of 0.15 eV. There the program solves a few k-points and interpolates to the rest, and the search's trials take a coarser mesh. The other methods are such single points on r²SCAN's deciding structures, on 30 k-points, scaled to their own volume of Rh: PBEsol (360 eV, lengths × 0.9943) and RPBE (360 eV, lengths × 1.0142). Lengths, charges and moments are r²SCAN's. A route is a chain of hops that carries Ni on without end, at least partly along the named direction, and its migration barrier is its highest point over that defect's lowest form. A guest and its vacancy or extra atom travel together, within about half the cell's width, so routes on which they part are left out. Each activation energy counts from the lowest state in its own cell, so where the boundary binds the mover it can have a higher one than the crystal and still carry more. An activation energy adds the cost of forming that defect from the lowest state of Ni in the same cell, with the host's atoms taken from or given to the perfect crystal.", "known_errors": "In random cases without a gap, a second search, twice as hard and on another potential, changed the easiest direction's value by 0.03 eV on average (2% of the mean value), and by over 0.1 eV in 4 of 32, and the other direction's by 0.02 eV on average (1% of the mean value), and by over 0.1 eV in 3 of 32. In tests, mostly of metals' grain boundaries, a new search in a cell of about twice the area changed the easiest direction's value by 0.15 eV on average (8% of the mean value), and by over 0.1 eV in 7 of 12, and the other direction's by 0.13 eV on average (6% of the mean value), and by over 0.1 eV in 3 of 11. One ordered boundary or interface at 0 K isn't a real one, which is more disordered and has many routes.", "lab_check": "This sort missed its lab check, of activation energies in metals. Differences between guests in one metal were off by 0.41 eV, or 148% of their measured size. Differences between metals' self-diffusion were off by 0.50 eV, or 54% of their measured size. Most guests' measurements are of the triple product, which includes segregation, and were compared with the route's top over the guest in the perfect crystal. The median of three of our higher-energy boundaries stood for a polycrystal. Each was taken in its easiest direction, though a real polycrystal needs the harder ones too.", "clean_boundary": {"method": "r²SCAN", "crystal": "fcc", "sigma": 3, "disorientation_deg": 60.0, "energy_J_m2": 0.133, "excess_volume_A": 0.0, "work_of_separation_J_m2": 4.39, "roomiest_hole_radius_A": 1.9, "roomiest_hole_radius_in_the_bulk_A": 1.9, "repeat_in_coincidence_cells": 1, "found_by": "A search of 3,485 trials on interatomic potentials, ranked by the learned PET-MAD, varied the grains' slide, the boundary's number of atoms and its repeat, at the crystal's composition. r²SCAN relaxed the lowest candidates, and this is the lowest of those that ended soundly, or the simplest that ties with it."}, "in_the_perfect_crystal": [{"defect": "Ni on a site", "searched": {"PET-MAD": {"starts": 5, "forms": 1}, "r²SCAN": {"forms": 1}}, "forms": [{"form": "A", "Ni": {"neighbours_A": {"Rh": [2.67, 2.67, 2.67, 2.67, 2.67, 2.67, 2.67, 2.67, 2.67, 2.67, 2.67, 2.67]}, "next_atom_beyond_those_A": 3.79, "Voronoi_volume_A3": 13.4, "from_the_nearest_Rh_site_A": 0.0, "Bader_charge_e": 0.26, "moment_muB": 0.87}, "over_the_lowest_form_eV": {"r²SCAN": 0.0}}], "lowest_form_over_the_lowest_state_of_Ni_here_eV": {"r²SCAN": 0.0, "PBEsol": 0.0, "RPBE": 0.0}}, {"defect": "Ni in place of Rh, with one Rh vacancy", "searched": {"PET-MAD": {"starts": 20, "forms": 4, "paths": 9}, "r²SCAN": {"forms": 4, "paths": 2}}, "forms": [{"form": "A", "Ni": {"neighbours_A": {"Rh": [2.66, 2.66, 2.66, 2.67, 2.67, 2.67, 2.67, 2.67, 2.67, 2.67, 2.69, 2.69]}, "next_atom_beyond_those_A": 3.79, "Voronoi_volume_A3": 13.5, "from_the_nearest_Rh_site_A": 0.0, "Bader_charge_e": 0.25, "moment_muB": 0.81}, "emptiest_Rh_site_before_it_was_emptied": {"neighbours_A": {"Rh": [2.69, 2.69, 2.69, 2.69, 2.69, 2.69, 2.69, 2.69, 2.69, 2.69, 2.69, 2.69]}, "next_atom_beyond_those_A": 3.8, "Voronoi_volume_A3": 13.7}, "nearest_atom_to_that_site_now_A": 2.64, "Ni_to_that_A": 4.65, "over_the_lowest_form_eV": {"r²SCAN": 0.0}}, {"form": "B", "Ni": {"neighbours_A": {"Rh": [2.66, 2.66, 2.66, 2.66, 2.67, 2.67, 2.67, 2.67, 2.67, 2.67, 2.69, 2.69]}, "next_atom_beyond_those_A": 3.79, "Voronoi_volume_A3": 13.5, "from_the_nearest_Rh_site_A": 0.01, "Bader_charge_e": 0.28, "moment_muB": 0.91}, "emptiest_Rh_site_before_it_was_emptied": {"neighbours_A": {"Rh": [2.69, 2.69, 2.69, 2.69, 2.69, 2.69, 2.69, 2.69, 2.69, 2.69, 2.69, 2.69]}, "next_atom_beyond_those_A": 3.8, "Voronoi_volume_A3": 13.7}, "nearest_atom_to_that_site_now_A": 2.64, "Ni_to_that_A": 5.36, "over_the_lowest_form_eV": {"r²SCAN": 0.01}}, {"form": "C", "Ni": {"neighbours_A": {"Rh": [2.63, 2.63, 2.63, 2.63, 2.65, 2.65, 2.68, 2.68, 2.68, 2.68, 2.71]}, "next_atom_beyond_those_A": 3.74, "Voronoi_volume_A3": 14.3, "from_the_nearest_Rh_site_A": 0.03, "Bader_charge_e": 0.25, "moment_muB": 0.79}, "emptiest_Rh_site_before_it_was_emptied": {"neighbours_A": {"Rh": [2.69, 2.69, 2.69, 2.69, 2.69, 2.69, 2.69, 2.69, 2.69, 2.69, 2.69, 2.69]}, "next_atom_beyond_those_A": 3.8, "Voronoi_volume_A3": 13.7}, "nearest_atom_to_that_site_now_A": 2.63, "Ni_to_that_A": 2.65, "over_the_lowest_form_eV": {"r²SCAN": 0.05}}], "lowest_form_over_the_lowest_state_of_Ni_here_eV": {"r²SCAN": 1.8, "PBEsol": 2.03, "RPBE": 1.68}, "main_hops": [{"hop": 1, "between_forms": ["C", "C"], "atoms_that_move_A": [["Ni", 2.62]], "Ni_at_the_top": {"neighbours_A": {"Rh": [2.41, 2.41, 2.41, 2.41, 2.91, 2.91, 2.91, 2.91]}, "next_atom_beyond_those_A": 3.53, "Voronoi_volume_A3": 16.7, "Bader_charge_e": 0.37, "moment_muB": 1.08}, "top_over_its_two_ends_eV": {"r²SCAN": [1.12, 1.12]}, "top_over_the_lowest_form_eV": {"r²SCAN": 1.16}}, {"hop": 2, "between_forms": ["C", "C"], "atoms_that_move_A": [["Rh", 2.58]], "Rh_at_the_top": {"neighbours_A": {"Ni": [2.38], "Rh": [2.44, 2.47, 2.54, 2.78, 2.78, 3.04, 3.04]}, "next_atom_beyond_those_A": 3.4, "Voronoi_volume_A3": 17.1, "Bader_charge_e": 0.05, "moment_muB": 0.38}, "top_over_its_two_ends_eV": {"r²SCAN": [1.59, 1.59]}, "top_over_the_lowest_form_eV": {"r²SCAN": 1.63}}], "lowest_route_in_any_direction": {"hops_in_a_repeat": 4, "repeat_A": 2.69, "highest_hop": 2, "migration_barrier_eV": {"r²SCAN": 1.63, "PBEsol": 1.74, "RPBE": 1.52}}}, {"defect": "Ni as an interstitial, or on a site beside an interstitial Rh atom", "not_calculated": "The learned potential put this defect's forms, and any routes that it found, over 1 eV above another's."}], "at_the_boundary": [{"defect": "Ni on a site", "searched": {"PET-MAD": {"starts": 15, "forms": 3}, "r²SCAN": {"forms": 3}}, "forms": [{"form": "A", "Ni": {"height_A": 0.0, "neighbours_A": {"Rh": [2.67, 2.67, 2.67, 2.67, 2.67, 2.67, 2.67, 2.67, 2.67, 2.67, 2.68, 2.68]}, "next_atom_beyond_those_A": 3.79, "Voronoi_volume_A3": 13.5, "from_the_nearest_Rh_site_A": 0.01, "Bader_charge_e": 0.25, "moment_muB": 0.83}, "over_the_lowest_form_eV": {"r²SCAN": 0.0}}, {"form": "B", "Ni": {"height_A": 4.39, "neighbours_A": {"Rh": [2.66, 2.66, 2.66, 2.67, 2.67, 2.67, 2.67, 2.67, 2.67, 2.67, 2.67, 2.67]}, "next_atom_beyond_those_A": 3.79, "Voronoi_volume_A3": 13.4, "from_the_nearest_Rh_site_A": 0.01, "Bader_charge_e": 0.26, "moment_muB": 0.87}, "over_the_lowest_form_eV": {"r²SCAN": 0.04}}], "lowest_form_over_the_lowest_state_of_Ni_here_eV": {"r²SCAN": 0.0, "PBEsol": 0.0, "RPBE": 0.0}}, {"defect": "Ni in place of Rh, with one Rh vacancy", "searched": {"PET-MAD": {"starts": 59, "forms": 27, "paths": 56}, "r²SCAN": {"forms": 13, "paths": 2, "further_tops_looked_at": 4}}, "forms": [{"form": "A", "Ni": {"height_A": 0.0, "neighbours_A": {"Rh": [2.66, 2.67, 2.67, 2.67, 2.67, 2.67, 2.68, 2.68, 2.68, 2.69, 2.69, 2.7]}, "next_atom_beyond_those_A": 3.79, "Voronoi_volume_A3": 13.5, "from_the_nearest_Rh_site_A": 0.01, "Bader_charge_e": 0.28, "moment_muB": 0.91}, "emptiest_Rh_site_before_it_was_emptied": {"height_A": 0.0, "neighbours_A": {"Rh": [2.69, 2.69, 2.69, 2.69, 2.69, 2.69, 2.69, 2.69, 2.69, 2.69, 2.69, 2.69]}, "next_atom_beyond_those_A": 3.8, "Voronoi_volume_A3": 13.8}, "nearest_atom_to_that_site_now_A": 2.63, "Ni_to_that_A": 5.37, "over_the_lowest_form_eV": {"r²SCAN": 0.0}}, {"form": "B", "Ni": {"height_A": 4.38, "neighbours_A": {"Rh": [2.66, 2.66, 2.66, 2.66, 2.66, 2.67, 2.67, 2.67, 2.67, 2.67, 2.68, 2.68]}, "next_atom_beyond_those_A": 3.79, "Voronoi_volume_A3": 13.4, "from_the_nearest_Rh_site_A": 0.01, "Bader_charge_e": 0.25, "moment_muB": 0.82}, "emptiest_Rh_site_before_it_was_emptied": {"height_A": 0.0, "neighbours_A": {"Rh": [2.69, 2.69, 2.69, 2.69, 2.69, 2.69, 2.69, 2.69, 2.69, 2.69, 2.69, 2.69]}, "next_atom_beyond_those_A": 3.8, "Voronoi_volume_A3": 13.8}, "nearest_atom_to_that_site_now_A": 2.64, "Ni_to_that_A": 4.65, "over_the_lowest_form_eV": {"r²SCAN": 0.03}}, {"form": "C", "Ni": {"height_A": 0.0, "neighbours_A": {"Rh": [2.63, 2.63, 2.63, 2.63, 2.66, 2.66, 2.67, 2.68, 2.68, 2.69, 2.71]}, "next_atom_beyond_those_A": 3.74, "Voronoi_volume_A3": 14.3, "from_the_nearest_Rh_site_A": 0.03, "Bader_charge_e": 0.24, "moment_muB": 0.8}, "emptiest_Rh_site_before_it_was_emptied": {"height_A": 0.0, "neighbours_A": {"Rh": [2.69, 2.69, 2.69, 2.69, 2.69, 2.69, 2.69, 2.69, 2.69, 2.69, 2.69, 2.69]}, "next_atom_beyond_those_A": 3.8, "Voronoi_volume_A3": 13.8}, "nearest_atom_to_that_site_now_A": 2.63, "Ni_to_that_A": 2.66, "over_the_lowest_form_eV": {"r²SCAN": 0.04}}, {"form": "D", "Ni": {"height_A": 4.39, "neighbours_A": {"Rh": [2.65, 2.66, 2.66, 2.66, 2.67, 2.67, 2.67, 2.67, 2.67, 2.68, 2.68, 2.69]}, "next_atom_beyond_those_A": 3.79, "Voronoi_volume_A3": 13.5, "from_the_nearest_Rh_site_A": 0.0, "Bader_charge_e": 0.25, "moment_muB": 0.8}, "emptiest_Rh_site_before_it_was_emptied": {"height_A": 2.2, "neighbours_A": {"Rh": [2.68, 2.68, 2.68, 2.69, 2.69, 2.69, 2.69, 2.69, 2.69, 2.69, 2.69, 2.69]}, "next_atom_beyond_those_A": 3.8, "Voronoi_volume_A3": 13.7}, "nearest_atom_to_that_site_now_A": 2.63, "Ni_to_that_A": 4.65, "over_the_lowest_form_eV": {"r²SCAN": 0.07}}], "lowest_form_over_the_lowest_state_of_Ni_here_eV": {"r²SCAN": 1.62, "PBEsol": 1.88, "RPBE": 1.54}, "main_hops": [{"hop": 1, "between_forms": ["C", "C"], "atoms_that_move_A": [["Ni", 2.63]], "Ni_at_the_top": {"height_A": 0.0, "neighbours_A": {"Rh": [2.33, 2.43, 2.43, 2.47, 2.85, 2.85, 2.85, 2.85]}, "next_atom_beyond_those_A": 3.44, "Voronoi_volume_A3": 16.6, "Bader_charge_e": 0.36, "moment_muB": 1.04}, "top_over_its_two_ends_eV": {"r²SCAN": [0.98, 0.98]}, "top_over_the_lowest_form_eV": {"r²SCAN": 1.02}}, {"hop": 2, "between_forms": ["C", "C"], "atoms_that_move_A": [["Rh", 2.6]], "Rh_at_the_top": {"height_A": 0.0, "neighbours_A": {"Rh": [2.42, 2.44, 2.44, 2.88, 2.88, 2.88, 2.89], "Ni": [2.49]}, "next_atom_beyond_those_A": 3.5, "Voronoi_volume_A3": 17.0, "Bader_charge_e": 0.05, "moment_muB": 0.24}, "top_over_its_two_ends_eV": {"r²SCAN": [1.49, 1.49]}, "top_over_the_lowest_form_eV": {"r²SCAN": 1.53}}], "lowest_route_along_[1-10]": {"hops_in_a_repeat": 4, "repeat_A": {"[1-10]": 2.69, "[11-2]": 0.0}, "highest_hop": 2, "migration_barrier_eV": {"r²SCAN": 1.53, "PBEsol": 1.59, "RPBE": 1.37}}, "lowest_route_along_[11-2]": {"hops_in_a_repeat": 4, "repeat_A": {"[1-10]": 1.34, "[11-2]": 2.33}, "highest_hop": 2, "migration_barrier_eV": {"r²SCAN": 1.53, "PBEsol": 1.59, "RPBE": 1.37}}}, {"defect": "Ni as an interstitial, or on a site beside an interstitial Rh atom", "not_calculated": "The learned potential put this defect's forms, and any routes that it found, over 1 eV above another's."}], "result": {"in the perfect crystal": {"carried_in_r²SCAN_by": "Ni in place of Rh, with one Rh vacancy", "activation_energy_eV": {"r²SCAN": 3.43, "PBEsol": 3.77, "RPBE": 3.19}}, "along [1-10]": {"carried_in_r²SCAN_by": "Ni in place of Rh, with one Rh vacancy", "activation_energy_eV": {"r²SCAN": 3.16, "PBEsol": 3.47, "RPBE": 2.91}}, "along [11-2]": {"carried_in_r²SCAN_by": "Ni in place of Rh, with one Rh vacancy", "activation_energy_eV": {"r²SCAN": 3.16, "PBEsol": 3.47, "RPBE": 2.91}}, "segregation_energy_eV_negative_if_bound": {"r²SCAN": -0.04, "PBEsol": -0.06, "RPBE": -0.05}, "easiest_top_over_the_lowest_state_in_the_perfect_crystal_eV": {"r²SCAN": 3.12, "PBEsol": 3.41, "RPBE": 2.86}, "easiest_direction_less_the_perfect_crystal_eV": {"r²SCAN": -0.28, "PBEsol": -0.3, "RPBE": -0.28}, "agreement": "The methods agree on the sign. In r²SCAN, PBEsol and RPBE the activation energy is lower along the boundary. They span 0.02 eV, or 7% of the largest.", "with_the_segregation_energy_counted": {"about": "That difference plus the segregation energy is the change in the activation energy of the flux of Ni, while it's dilute and in equilibrium with the perfect crystal. A strongly bound one soon fills its sites, and then gains less.", "easiest_direction_less_the_perfect_crystal_eV": {"r²SCAN": -0.32, "PBEsol": -0.36, "RPBE": -0.33}, "agreement": "The methods agree on the sign. In r²SCAN, PBEsol and RPBE that flux has a lower activation energy along the boundary. They span 0.04 eV, or 11% of the largest."}, "second_code": "On the same structures and the relaxations' k-points, r²SCAN gives the easiest route a migration barrier of 1.55 eV in our DFT code and 1.55 eV in VASP, 0% apart.", "log10_rates": {"about": "The common logarithm of (kT/h) exp(−E/kT), per second, with that activation energy as E. The prefactor is assumed, and entropies and correlation are left out, so it may be off by a few powers of ten.", "at_100_C": {"easiest direction": {"r²SCAN": -29.8, "PBEsol": -34.0, "RPBE": -26.4, "spread": 7.6}, "perfect crystal": {"r²SCAN": -33.4, "PBEsol": -38.0, "RPBE": -30.2, "spread": 7.8}}, "at_400_C": {"easiest direction": {"r²SCAN": -10.5, "PBEsol": -12.8, "RPBE": -8.6, "spread": 4.2}, "perfect crystal": {"r²SCAN": -12.5, "PBEsol": -15.1, "RPBE": -10.7, "spread": 4.4}}}}, "structures": {"of": "Ni in place of Rh, with one Rh vacancy, at the boundary, relaxed in r²SCAN", "cell_A": [[8.0623, 4.6548, 0.0], [-8.0623, 4.6548, 0.0], [0.0, 0.0, 26.3366]], "boundary_at_z_A": 13.17, "symbols": "Rh Rh Rh Rh Rh Rh Rh Rh Rh Rh Rh Rh Rh Rh Rh Rh Rh Rh Rh Rh Rh Rh Rh Rh Rh Rh Rh Rh Rh Rh Rh Rh Rh Rh Rh Rh Rh Rh Rh Rh Rh Rh Rh Rh Rh Rh Rh Rh Rh Rh Rh Rh Rh Rh Rh Rh Rh Rh Rh Rh Rh Rh Rh Rh Rh Rh Rh Rh Rh Rh Rh Rh Rh Rh Rh Rh Rh Rh Rh Rh Rh Rh Rh Rh Rh Rh Rh Rh Rh Rh Rh Rh Rh Rh Rh Rh Rh Rh Rh Rh Rh Rh Rh Rh Rh Rh Rh Rh Rh Rh Rh Rh Rh Rh Rh Rh Rh Rh Rh Rh Rh Rh Rh Rh Rh Rh Rh Rh Rh Rh Rh Rh Rh Rh Rh Rh Rh Rh Rh Rh Rh Rh Ni", "lowest_form_A": [[-3.36, 5.82, 0.0], [-2.02, 3.49, 0.0], [-0.67, 5.82, 0.0], [0.67, 8.15, 0.0], [0.67, 3.49, 0.0], [2.02, 5.82, 0.0], [3.36, 8.15, 0.0], [2.02, 1.16, 0.0], [3.36, 3.49, 0.0], [4.7, 5.82, 0.0], [6.05, 3.49, 0.0], [7.39, 5.82, 0.0], [-4.7, 5.04, 2.21], [-2.02, 6.59, 4.4], [-3.36, 5.82, 6.6], [-4.7, 5.04, 8.8], [-2.03, 6.59, 11.0], [-2.03, 6.59, 15.34], [-4.71, 5.04, 17.54], [-3.36, 5.82, 19.74], [-2.02, 6.59, 21.94], [-4.7, 5.04, 24.13], [-3.36, 2.71, 2.21], [-0.68, 4.26, 4.4], [-2.02, 3.49, 6.61], [-3.37, 2.71, 8.8], [-0.67, 4.27, 10.99], [-2.02, 3.5, 13.17], [-0.67, 4.27, 15.35], [-3.37, 2.71, 17.54], [-2.02, 3.49, 19.73], [-0.68, 4.26, 21.94], [-3.36, 2.71, 24.13], [-2.02, 5.04, 2.21], [0.67, 6.59, 4.4], [-0.68, 5.81, 6.6], [-2.02, 5.04, 8.8], [0.69, 6.58, 11.02], [-0.67, 5.81, 13.17], [0.69, 6.58, 15.32], [-2.02, 5.04, 17.54], [-0.68, 5.81, 19.74], [0.67, 6.59, 21.94], [-2.02, 5.04, 24.13], [-0.67, 7.37, 2.21], [2.01, 8.92, 4.4], [0.67, 8.14, 6.6], [-0.68, 7.36, 8.8], [2.01, 8.9, 10.99], [0.68, 8.12, 13.17], [2.01, 8.9, 15.35], [-0.68, 7.36, 17.54], [0.67, 8.14, 19.74], [2.01, 8.92, 21.94], [-0.67, 7.37, 24.13], [-0.67, 2.71, 2.21], [2.01, 4.26, 4.4], [0.67, 3.49, 6.6], [-0.67, 2.71, 8.8], [2.01, 4.29, 11.02], [0.68, 3.51, 13.17], [2.01, 4.29, 15.32], [-0.68, 2.71, 17.54], [0.67, 3.49, 19.74], [2.01, 4.27, 21.94], [-0.68, 2.71, 24.13], [0.67, 5.04, 2.2], [3.36, 6.59, 4.4], [2.01, 5.82, 6.6], [0.67, 5.04, 8.8], [3.33, 6.58, 11.02], [3.33, 6.58, 15.32], [0.67, 5.04, 17.54], [2.01, 5.82, 19.74], [3.36, 6.59, 21.94], [0.67, 5.04, 24.13], [2.01, 7.37, 2.2], [4.7, 8.92, 4.4], [3.35, 8.14, 6.6], [2.01, 7.36, 8.8], [4.7, 8.92, 11.0], [3.34, 8.14, 13.17], [4.7, 8.92, 15.34], [2.01, 7.36, 17.54], [3.35, 8.14, 19.74], [4.7, 8.92, 21.94], [2.01, 7.37, 24.13], [0.67, 0.39, 2.21], [3.36, 1.94, 4.4], [2.01, 1.17, 6.61], [0.67, 0.38, 8.8], [3.36, 1.93, 11.0], [2.02, 1.15, 13.17], [3.36, 1.93, 15.34], [0.67, 0.38, 17.54], [2.01, 1.17, 19.73], [3.36, 1.94, 21.94], [0.67, 0.39, 24.13], [2.01, 2.71, 2.21], [4.7, 4.26, 4.4], [3.36, 3.49, 6.6], [2.01, 2.72, 8.8], [4.68, 4.27, 10.99], [3.36, 3.5, 13.17], [4.68, 4.27, 15.35], [2.01, 2.71, 17.54], [3.36, 3.49, 19.74], [4.7, 4.26, 21.94], [2.01, 2.71, 24.13], [3.36, 5.04, 2.2], [6.04, 6.59, 4.4], [4.7, 5.82, 6.6], [3.35, 5.04, 8.8], [6.03, 6.6, 10.99], [4.67, 5.81, 13.17], [6.03, 6.6, 15.35], [3.35, 5.04, 17.54], [4.7, 5.82, 19.74], [6.04, 6.59, 21.94], [3.36, 5.04, 24.13], [4.7, 2.71, 2.21], [7.39, 4.26, 4.4], [6.05, 3.49, 6.61], [4.7, 2.71, 8.8], [7.38, 4.25, 10.98], [6.03, 3.48, 13.17], [7.38, 4.25, 15.35], [4.7, 2.71, 17.54], [6.05, 3.49, 19.73], [7.39, 4.26, 21.94], [4.7, 2.71, 24.13], [6.04, 5.04, 2.21], [8.73, 6.59, 4.4], [7.39, 5.82, 6.6], [6.04, 5.04, 8.8], [8.74, 6.6, 10.98], [7.38, 5.81, 13.17], [8.74, 6.6, 15.35], [6.04, 5.04, 17.54], [7.39, 5.82, 19.74], [8.73, 6.59, 21.94], [6.04, 5.04, 24.13], [-3.37, 5.82, 13.17]], "top_of_the_easiest_route_A": [[-3.36, 5.82, 0.0], [-2.02, 3.49, 0.0], [-0.67, 5.82, 0.0], [0.67, 8.15, 0.0], [0.67, 3.49, 0.0], [2.02, 5.82, 0.0], [3.36, 8.15, 0.0], [2.02, 1.16, 0.0], [3.36, 3.49, 0.0], [4.7, 5.82, 0.0], [6.05, 3.49, 0.0], [7.39, 5.82, 0.0], [-4.7, 5.04, 2.2], [-2.02, 6.59, 4.4], [-3.36, 5.82, 6.58], [-4.72, 5.04, 8.78], [-2.01, 6.58, 10.98], [-2.01, 6.58, 15.35], [-4.72, 5.04, 17.56], [-3.36, 5.82, 19.75], [-2.02, 6.59, 21.94], [-4.7, 5.04, 24.13], [-3.36, 2.71, 2.2], [-0.68, 4.26, 4.39], [-2.02, 3.49, 6.59], [-3.36, 2.72, 8.79], [-0.69, 4.26, 11.0], [-0.69, 4.26, 15.33], [-3.36, 2.72, 17.54], [-2.02, 3.49, 19.74], [-0.67, 4.26, 21.94], [-3.36, 2.71, 24.14], [-2.02, 5.04, 2.2], [0.67, 6.59, 4.4], [-0.67, 5.82, 6.59], [-2.01, 5.04, 8.78], [0.68, 6.6, 10.99], [-0.72, 5.76, 13.17], [0.68, 6.6, 15.34], [-2.01, 5.04, 17.56], [-0.68, 5.82, 19.75], [0.67, 6.59, 21.94], [-2.02, 5.04, 24.13], [-0.67, 7.37, 2.2], [2.01, 8.92, 4.39], [0.67, 8.14, 6.6], [-0.67, 7.37, 8.8], [2.02, 8.91, 11.0], [0.68, 8.11, 13.17], [2.02, 8.91, 15.33], [-0.67, 7.37, 17.54], [0.67, 8.14, 19.74], [2.01, 8.92, 21.94], [-0.67, 7.37, 24.13], [-0.67, 2.71, 2.2], [2.01, 4.27, 4.4], [0.67, 3.48, 6.6], [-0.68, 2.71, 8.81], [2.01, 4.27, 10.99], [0.65, 3.46, 13.17], [2.01, 4.27, 15.35], [-0.68, 2.71, 17.53], [0.67, 3.48, 19.74], [2.01, 4.27, 21.94], [-0.67, 2.71, 24.13], [0.67, 5.04, 2.21], [3.36, 6.59, 4.4], [2.01, 5.81, 6.6], [0.67, 5.04, 8.8], [3.37, 6.62, 11.04], [1.99, 5.83, 13.17], [3.37, 6.62, 15.29], [0.67, 5.04, 17.54], [2.01, 5.81, 19.73], [3.36, 6.59, 21.94], [0.67, 5.04, 24.13], [2.01, 7.37, 2.2], [4.7, 8.92, 4.39], [3.35, 8.14, 6.59], [2.02, 7.36, 8.81], [4.7, 8.98, 10.91], [4.69, 8.05, 13.17], [4.7, 8.98, 15.42], [2.02, 7.36, 17.53], [3.35, 8.14, 19.74], [4.7, 8.92, 21.94], [2.01, 7.37, 24.13], [0.67, 0.39, 2.2], [3.36, 1.94, 4.4], [2.01, 1.16, 6.59], [0.67, 0.38, 8.8], [3.34, 1.92, 10.98], [2.05, 1.1, 13.17], [3.34, 1.92, 15.35], [0.67, 0.38, 17.54], [2.01, 1.16, 19.75], [3.36, 1.94, 21.94], [0.67, 0.39, 24.13], [2.01, 2.72, 2.21], [4.7, 4.26, 4.4], [3.36, 3.49, 6.6], [2.01, 2.71, 8.8], [4.7, 4.23, 10.96], [3.35, 3.44, 13.17], [4.7, 4.23, 15.38], [2.01, 2.71, 17.54], [3.36, 3.49, 19.74], [4.7, 4.26, 21.94], [2.01, 2.72, 24.13], [3.36, 5.04, 2.21], [6.04, 6.59, 4.4], [4.7, 5.82, 6.6], [3.36, 5.04, 8.8], [6.03, 6.62, 11.04], [4.7, 5.63, 13.17], [6.03, 6.62, 15.29], [3.36, 5.04, 17.53], [4.7, 5.82, 19.74], [6.04, 6.59, 21.94], [3.36, 5.04, 24.13], [4.7, 2.71, 2.2], [7.39, 4.27, 4.4], [6.04, 3.49, 6.6], [4.7, 2.7, 8.78], [7.38, 4.27, 10.99], [6.04, 3.44, 13.17], [7.38, 4.27, 15.35], [4.7, 2.7, 17.55], [6.04, 3.49, 19.74], [7.39, 4.27, 21.94], [4.7, 2.71, 24.13], [6.04, 5.04, 2.21], [8.73, 6.59, 4.4], [7.39, 5.81, 6.6], [6.04, 5.04, 8.8], [8.72, 6.59, 10.99], [7.4, 5.83, 13.17], [8.72, 6.59, 15.34], [6.04, 5.04, 17.53], [7.39, 5.81, 19.73], [8.73, 6.59, 21.94], [6.04, 5.04, 24.13], [-3.36, 5.88, 13.17]]}, "run_times": ["search for forms and paths on the learned potential PET-MAD, 11 runs (107 to 144 atoms): 3 to 816 s each on 8 vCPUs (AMD EPYC, Intel Xeon).", "search for forms and paths on the learned potential PET-MAD, 2 runs (143 to 145 atoms): 303 to 1,148 s each on 16 vCPUs (AMD EPYC).", "force constants on the learned potential PET-MAD, from which DFT's optimiser starts, 10 runs (143 to 144 atoms): 34 to 113 s each on 8 vCPUs (AMD EPYC, Intel Xeon).", "r²SCAN relaxations of forms, paths and saddles in our DFT code, 11 runs (143 to 144 atoms): 26 to 90 s each on one H100.", "r²SCAN single point, with a search for lower electronic states, in our DFT code, 16 runs (107 to 144 atoms): 32 to 69 s each on one H100.", "PBEsol stresses of the perfect crystal, for its lattice, in our DFT code (1 atoms): 6 s on 16 vCPUs (AMD EPYC).", "PBEsol single point, with a search for lower electronic states, in our DFT code, 9 runs (107 to 144 atoms): 19 to 32 s each on one H100.", "RPBE stresses of the perfect crystal, for its lattice, in our DFT code (1 atoms): 5 s on 16 vCPUs (AMD EPYC).", "RPBE single point, with a search for lower electronic states, in our DFT code, 9 runs (107 to 144 atoms): 21 to 48 s each on one H100.", "PBEsol single point, with a search for lower electronic states, in our DFT code (144 atoms): 29 s on one H200.", "RPBE single point, with a search for lower electronic states, in our DFT code (144 atoms): 31 s on one H200.", "r²SCAN relaxations of forms, paths and saddles in our DFT code (108 atoms): 452 s on 16 vCPUs (Intel Xeon 6975P-C).", "r²SCAN relaxations of forms, paths and saddles in our DFT code, 5 runs (107 atoms): 897 to 2,401 s each on 8 vCPUs (AMD EPYC 9755).", "PBEsol single point, with a search for lower electronic states, in our DFT code (108 atoms): 139 s on 8 vCPUs (AMD EPYC).", "RPBE single point, with a search for lower electronic states, in our DFT code (108 atoms): 259 s on 8 vCPUs (AMD EPYC)."]}